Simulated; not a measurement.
{"formula": "Ba2In5P5", "space_group": "Pnma", "property": "point defect", "of": {"defect": "interstitial H"}, "method": {"name": "r²SCAN+rVV10 supercell at one k-point, searched from several starting structures in PBEsol, corrected for its size, and set against HSE06's band edges", "program": "VASP 6.6.1, with our DFT code for the band edges and the permittivity, and pydefect 0.10.1 for the correction", "known_error": "Hydrogen's levels were 0.07 eV from measured ones on average in eight semiconductors; formation energies were 0.5 eV off for Schottky and Frenkel pairs, nearly all in halides, and a like calculation of neutral oxygen vacancies was 0.8 eV off."}, "notes": ["Charges from +1 to −1 were calculated, in a supercell of 144 atoms whose images lie 12.5 Å apart. There, at one mean-value k-point, away from Γ, VASP relaxed 13 defect structures with PBEsol, and then, with r²SCAN+rVV10, the best at each charge that the defect held. A relaxation stops, often at its first step in the second functional, once it is predicted to gain under 4 meV more in the first or 8 meV in the second, and that gain is counted. One that runs out of steps may have up to 50 meV left. The size correction (after Kumagai and Oba) uses a static permittivity of 18 to 22 by axis.", "H₂ is taken as no richer than at 1000 K and 1 bar, and all else is at 0 K."], "caution": "Some of these results are doubtful; see the notes after them.", "values": {"host_band_gap_eV": 0.86, "stable_charges": [1, -1], "further_charges_may_be_stable": true, "transition_levels": [{"charges": "+1/-1", "above_valence_band_eV": 0.11, "below_conduction_band_eV": 0.75}], "formation_energy_with_fermi_level_at_valence_band_top_eV": {"+1": 1.04, "-1": 1.26}, "formation_energy_with_fermi_level_in_mid_gap_eV": 0.83, "growth_for_these_energies": {"favours_the_defect": "most", "chemical_potentials_from_elements_at_0_K_eV": {"H": -0.71}, "in_equilibrium_with": ["H₂ gas at 1000 K and 1 bar"]}}, "structure": {"cell": {"a": 17.316, "b": 4.17, "c": 17.519}, "sites": [["Ba", "4c", 0.0196, 0.25, 0.1216], ["Ba", "4c", 0.0415, 0.25, 0.63], ["In", "4c", 0.1576, 0.25, 0.3102], ["In", "4c", 0.1717, 0.25, 0.9412], ["In", "4c", 0.2897, 0.25, 0.6258], ["In", "4c", 0.3134, 0.25, 0.2767], ["In", "4c", 0.3298, 0.25, 0.9725], ["P", "4c", 0.084, 0.25, 0.4412], ["P", "4c", 0.1046, 0.25, 0.8088], ["P", "4c", 0.3025, 0.25, 0.1249], ["P", "4c", 0.3849, 0.25, 0.5116], ["P", "4c", 0.3917, 0.25, 0.7353]], "relaxed_in": "r²SCAN+rVV10", "starting_structure": "a measured one from the Crystallography Open Database"}, "ground_state": {"method": "r²SCAN+rVV10", "program": "our DFT code", "energy_above_hull_meV_per_atom": 0, "magnetic_order": "none"}, "notes_on_the_results": {"notes": ["Aligned by the mean electrostatic potential, HSE06's valence-band top lies 0.15 eV below r²SCAN+rVV10's, and its conduction-band bottom 0.14 eV above r²SCAN+rVV10's, whose gap is 0.57 eV with the supercell's settings. Unless it is said below, a deep level stays put while those edges move, so its depth changes by that edge's shift.", "The level (+1/−1) takes more than one electron at once, but there the charge 0 lies 0.08 eV higher by a hydrogen-like estimate, so near that a negative U isn't shown.", "At a charge of +1, it has 1 P at 1.46 Å. At a charge of −1, it has 3 Ba at 2.48 to 2.70 Å and 1 In at 2.97 Å.", "The level (+1/−1) lies so near the valence-band top that the charge +1 may not be stable. Only its likeliest places were calculated, so a lower one may have been missed. Only the nearest neighbours are listed, so longer bonds may be left out.", "The remaining notes are on the crystal's structure and ground state.", "At its size, the gap in r²SCAN+rVV10 is typically 20 to 40% too narrow, by our tests, and can be under half the real one."]}, "run_times": {"this_property": ["Our DFT code, r²SCAN single point (48 atoms, 8 k-points): 37 s on 4 vCPUs (AMD EPYC).", "Our DFT code, r²SCAN single point (48 atoms, 40 k-points): 25 s on 16 vCPUs (AMD EPYC).", "Our DFT code, r²SCAN single point with band energies, 2 runs (48 atoms, 24 k-points): 30 s (bands at 5 k-points) and 77 s (bands at 68 k-points) on 16 vCPUs (AMD EPYC).", "Our DFT code, HSE06 single point with band energies (48 atoms, 5 k-points, bands at 1 k-point): 4.8 min on 32 vCPUs (AMD EPYC).", "Our DFT code, r²SCAN single point with band energies (48 atoms, 24 k-points, bands at 4 k-points): 43 s on 4 vCPUs (Intel Xeon 6975P-C).", "Our DFT code, r²SCAN DFPT Γ-point phonons, permittivity and Born charges with their ground state (48 atoms, 40 k-points, further k-points of its own for the field's response): 27 min on 16 vCPUs (AMD EPYC).", "pydefect, finite-size charge corrections, 15 runs: 2 to 4 s each on 4 vCPUs, summing to 37 s.", "Its runs, timed or not, include those on the perfect crystal, and any on an element, but not those behind its hull of competing phases."]}}